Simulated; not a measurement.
{"formula": "CuV4O11", "space_group": "Cm", "property": "orbital make-up of the electronic states", "method": {"name": "r²SCAN, with Löwdin's projections of the states", "program": "our DFT code", "known_error": "In our tests on 61 crystals, our DFT code and VASP agreed within 0.05 eV on a centre and 1 point on a share nine times in ten, but another choice of orbitals often changes a share by 10 to 60% of itself, and typically moves a centre by 0.1 eV, or by 0.3 for an early metal's d and 0.7 for a metal's p."}, "notes": ["Our DFT code projects the states on free atoms' orbitals, made orthogonal by Löwdin's method, and our own script averages over energy, so counts and shares are approximate.", "A shell's centre is the mean energy of the middle 80% of its filled states, over all its element's atoms, and its marks are the means around their 10% and 90% points. Its count includes its share of the bonds, so a formally empty shell has one too.", "What a shell has below the lowest energy that is counted, as in the 2s bands of N, O and F, is left out, so its count can be short.", "Energies are from the valence-band top, and states are counted down to −12 eV. A shell may have gaps between its marks, so its centre is a mean and needn't be a level. Weight in a distant band can pull a mark far out, and the centre too.", "The shares of the highest filled and the lowest empty state are means over any states that are degenerate with them. Those within 0.3 eV can differ, since a flatter band nearby can outweigh that state.", "The rest of the states lies in shells that aren't named, such as most elements' outer s, or in no orbital, as between the atoms. Most metals' empty p shells aren't projected on, so their neighbours' counts and shares take in part of that weight.", "The remaining notes are on the crystal's structure and ground state.", "r²SCAN can choose the wrong magnetic order, or give one to a crystal that really has none."], "caution": "The crystal's structure or ground state is in some doubt; see the notes after the results.", "values": {"filled_shells": {"Cu 3d": {"electrons_per_atom": 9.1, "centre_eV": -2.13, "lower_mark_eV": -4.5, "upper_mark_eV": -0.6}, "V 3d": {"electrons_per_atom": 2.9, "centre_eV": -3.86, "lower_mark_eV": -5.5, "upper_mark_eV": -1.7}, "O 2p": {"electrons_per_atom": 4.7, "centre_eV": -3.01, "lower_mark_eV": -5.3, "upper_mark_eV": -0.9}}, "shares_within_0.3_eV_of_the_valence_band_top_percent": {"Cu 3d": 51, "O 2p": 37, "V 3d": 9, "the rest": 2}, "shares_within_0.3_eV_of_the_conduction_band_bottom_percent": {"Cu 3d": 40, "V 3d": 36, "O 2p": 19, "the rest": 5}, "shares_of_the_highest_filled_state_percent": {"Cu 3d": 56, "O 2p": 30, "V 3d": 13, "the rest": 1}, "shares_of_the_lowest_empty_state_percent": {"Cu 3d": 61, "O 2p": 16, "V 3d": 15, "the rest": 9}, "other_spins_edge_below_the_valence_band_top_eV": 0.26, "other_spins_edge_above_the_conduction_band_bottom_eV": 0.11, "top_and_bottom_have_opposite_spins": false}, "structure": {"cell": {"a": 15.098, "b": 3.519, "c": 7.192, "beta": 105.97}, "sites": [["Cu", "2a", 0, 0, 0], ["V", "2a", 0.1112, 0, 0.667], ["V", "2a", 0.3372, 0, 0.6905], ["V", "2a", 0.6725, 0, 0.3565], ["V", "2a", 0.8771, 0, 0.3373], ["O", "2a", 0.0049, 0, 0.5219], ["O", "2a", 0.0957, 0, 0.8857], ["O", "2a", 0.1893, 0, 0.4346], ["O", "2a", 0.2622, 0, 0.8146], ["O", "2a", 0.3767, 0, 0.4111], ["O", "2a", 0.4421, 0, 0.8529], ["O", "2a", 0.5734, 0, 0.1948], ["O", "2a", 0.6391, 0, 0.6125], ["O", "2a", 0.7537, 0, 0.2233], ["O", "2a", 0.828, 0, 0.601], ["O", "2a", 0.9155, 0, 0.147]], "relaxed_in": "r²SCAN", "starting_structure": "a calculated one from the Materials Project"}, "ground_state": {"method": "r²SCAN", "program": "our DFT code", "energy_above_hull_meV_per_atom": 33, "magnetic_order": "ferromagnetic", "kind_of_order_is_decided_in_this_method": false}, "notes_on_the_results": {"notes": ["The remaining notes are on the crystal's structure and ground state.", "The magnetic order is undecided, since the lowest states are too close to rank with confidence.", "Without a U, the gap in r²SCAN of a compound with moments on an open d shell can be several times too narrow."]}, "run_times": {"this_property": ["Our DFT code, r²SCAN single point with density of states (16 atoms, 256 k-points, 2,048-point k-mesh for the density of states, spin-polarised): 5.7 min on 16 vCPUs (Intel Xeon)."]}}